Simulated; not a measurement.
{"formula": "GeTeBr", "space_group": "C2/m", "property": "band gap", "method": {"name": "HSE06, without phonons or spin–orbit coupling, but for the values that name the coupling", "program": "dft", "known_error": "In our tests on 150 semiconductors to which it gave 1 to 4 eV, HSE06 missed the measured gap by 0.3 eV on average, and was up to about 1 eV too narrow in ionic ones."}, "notes": ["HSE06's band edges were sought on its k-mesh, at points where the ground state's bands lie at or near their edges, and where its own levels pointed to a narrower gap. So a place that symmetry doesn't fix is usually taken from those bands, and is only rough.", "The change that spin–orbit coupling makes to the gap is from HSE06 made self-consistent with it.", "In our tests on 16 gaps under 4 eV, HSE06 with the coupling was 0.2 eV narrower than measured on average, and it can be 1 eV narrower in an ionic crystal.", "Coordinates of k are in the reciprocal axes of the conventional cell."], "values": {"band_gap_eV": 1.32, "gap_type": "indirect", "valence_top_at": "near k = (0.12, 0.11, −0.33)", "conduction_bottom_at": "zone-boundary point k = (1, 0, −0.5)", "least_direct_gap_eV": 1.7, "least_direct_gap_at": "near k = (0.2, 0.12, −0.46)", "band_gap_with_spin_orbit_eV": 1.27, "least_direct_gap_with_spin_orbit_eV": 1.57}, "structure": {"cell": {"a": 13.073, "b": 4.028, "c": 7.874, "beta": 114.5}, "sites": [["Ge", "4i", 0.1628, 0, 0.4221], ["Te", "4i", 0.4995, 0, 0.324], ["Br", "4i", 0.1691, 0, 0.1221]], "relaxed_in": "r²SCAN+rVV10", "starting_structure": "a calculated one from the Alexandria database"}, "ground_state": {"method": "r²SCAN+rVV10", "program": "dft", "energy_above_hull_meV_per_atom": 37, "band_gap_eV": 0.92, "band_gap_with_spin_orbit_eV": 0.89, "magnetic_order": "none"}, "notes_on_the_results": {"notes": ["The remaining notes are on the crystal's structure and ground state.", "The crystal's relaxation began in space group P-1 with 6 atoms in the primitive cell, and ended within 0.03 Å of the higher symmetry of space group C2/m."]}, "run_times": {"this_property": ["HSE06 single point with band energies, 2 runs (6 atoms): 13 s (84 k-points, bands at 8 k-points) and 15 s (24 k-points, bands at 3 k-points) on 16 vCPUs.", "HSE06+SOC single point with band energies (6 atoms, 24 k-points, bands at 3 k-points): 77 s on 16 vCPUs (Intel Xeon).", "Together these used 28 vCPU-minutes."]}}